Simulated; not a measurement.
{"formula": "Cs2SnSe3", "space_group": "C2/m", "property": "Bader charges", "method": {"name": "r²SCAN+rVV10, with Bader's analysis of the density", "program": "our DFT code", "known_error": "In our tests on over 100 crystals, our DFT code's and VASP's mean charges of an element differed by 0.01 e in the median, and by about 0.3 e at most, in perchlorates, where our DFT code's match a calculation with all the electrons."}, "notes": ["Sites are numbered by element in the order of the structure's list, and are given only where an element's atoms differ by 0.05 e or more.", "A Bader charge is not an oxidation state: in a salt it's usually smaller, and in an alloy it also counts how the atoms share the space.", "Our own script averages the atoms' charges, and gives any maximum of the density on a bond between two like atoms of a non-metal or metalloid to those atoms.", "The values leave out spin–orbit coupling.", "The remaining notes are on the crystal's structure and ground state.", "The gap in r²SCAN+rVV10 is typically 20 to 30% too narrow, by our tests."], "structure": {"cell": {"a": 14.515, "b": 7.469, "c": 10.479, "beta": 123.91}, "sites": [["Cs", "4i", 0.0863, 0, 0.3662], ["Cs", "4i", 0.3054, 0, 0.1792], ["Sn", "4i", 0.3794, 0, 0.8106], ["Se", "4g", 0, 0.2424, 0], ["Se", "4i", 0.1948, 0, 0.7707], ["Se", "4i", 0.3901, 0, 0.5834]], "relaxed_in": "r²SCAN+rVV10", "starting_structure": "a measured one from the Crystallography Open Database"}, "values": {"mean_charges_e": {"Cs": 0.81, "Sn": 1.25, "Se": -0.95}, "charges_of_unlike_sites_e": {"Se1": -0.89, "Se2": -1.0, "Se3": -0.98}, "mean_basin_volumes_Å3": {"Cs": 40.7, "Sn": 21.6, "Se": 44.0}}, "ground_state": {"method": "r²SCAN+rVV10", "program": "our DFT code", "energy_above_hull_meV_per_atom": 0, "magnetic_order": "none"}, "run_times": {"this_property": ["Our DFT code, r²SCAN+rVV10 single point with Bader charges (12 atoms, 96 k-points): 20 s on 16 vCPUs (AMD EPYC)."]}}